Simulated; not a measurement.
{"formula": "K2NaIn3I6", "space_group": "C2/m", "property": "Bader charges", "method": {"name": "r²SCAN+rVV10, with Bader's analysis of the density", "program": "our DFT code", "known_error": "In our tests on over 100 crystals, our DFT code's and VASP's mean charges of an element differed by 0.01 e in the median, and by about 0.3 e at most, in perchlorates, where our DFT code's match a calculation with all the electrons."}, "notes": ["A Bader charge is not an oxidation state: in a salt it's usually smaller, and in an alloy it also counts how the atoms share the space.", "Our own script averages the atoms' charges, and gives any maximum of the density on a bond between two like atoms of a non-metal or metalloid to those atoms.", "The values leave out spin–orbit coupling.", "The remaining notes are on the crystal's structure and ground state.", "The gap of a halide in r²SCAN+rVV10 is typically 25 to 35% too narrow, by our tests."], "structure": {"cell": {"a": 21.272, "b": 4.844, "c": 9.764, "beta": 104.65}, "sites": [["K", "4i", 0.3375, 0, 0.6587], ["Na", "2a", 0, 0, 0], ["In", "2c", 0, 0, 0.5], ["In", "4i", 0.3298, 0, 0.148], ["I", "4i", 0.1524, 0, 0.0877], ["I", "4i", 0.1679, 0, 0.5967], ["I", "4i", 0.4933, 0, 0.2331]], "relaxed_in": "r²SCAN+rVV10", "starting_structure": "a calculated one from the Alexandria database"}, "values": {"mean_charges_e": {"K": 0.82, "Na": 0.87, "In": 0.64, "I": -0.74}, "mean_basin_volumes_Å3": {"K": 22.4, "Na": 10.8, "In": 33.1, "I": 55.3}}, "ground_state": {"method": "r²SCAN+rVV10", "program": "our DFT code", "energy_above_hull_meV_per_atom": 48, "magnetic_order": "none"}, "run_times": {"this_property": ["Our DFT code, r²SCAN+rVV10 single point with Bader charges (12 atoms, 96 k-points): 13 s on 16 vCPUs (Intel Xeon)."]}}